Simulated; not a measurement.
{"formula": "Sr3GeO5", "space_group": "P4/ncc", "property": "point defect", "of": {"defect": "Ge vacancy"}, "method": {"name": "r²SCAN supercell at one k-point, searched from several starting structures in PBEsol, corrected for its size, and set against HSE06's band edges", "program": "VASP 6.6.1, with our DFT code for the band edges and the permittivity, and pydefect 0.10.1 for the correction"}, "notes": ["Charges from +2 to −4 were calculated, in a supercell of 72 atoms whose images lie 10.0 Å apart. There, at one mean-value k-point, away from Γ, VASP relaxed 42 defect structures with PBEsol, and then, with r²SCAN, the best at each charge that the defect held. A relaxation stops, often at its first step in the second functional, once it is predicted to gain under 4 meV more in the first or 8 meV in the second, and that gain is counted. One that runs out of steps may have up to 50 meV left. The size correction (after Kumagai and Oba) uses a static permittivity of 11.0 to 14.0 by axis.", "The remaining notes are on the crystal's structure and ground state.", "The gap in r²SCAN is typically 20 to 30% too narrow, by our tests."], "caution": "Some of these results are doubtful; see the notes after them.", "structure": {"origin_choice": 2, "cell": {"a": 7.074, "c": 11.116}, "sites": [["Sr", "4c", 0.25, 0.25, 0.0114], ["Sr", "8f", 0.0558, 0.9442, 0.25], ["Ge", "4b", 0.75, 0.25, 0], ["O", "4c", 0.25, 0.25, 0.2921], ["O", "16g", 0.0755, 0.663, 0.4023]], "relaxed_in": "r²SCAN", "starting_structure": "a calculated one from the Alexandria database"}, "values": {"stable_charges": null, "transition_levels": null, "formation_energy_with_fermi_level_at_valence_band_top_eV": null, "formation_energy_with_fermi_level_in_mid_gap_eV": null}, "ground_state": {"method": "r²SCAN", "program": "our DFT code", "energy_above_hull_meV_per_atom": 6, "magnetic_order": "none"}, "notes_on_the_results": {"notes": ["The band edges are HSE06's, by our DFT code, 4.6 eV apart. Aligned by the mean electrostatic potential, HSE06's valence-band top lies 0.75 eV below r²SCAN's, and its conduction-band bottom 0.21 eV above r²SCAN's, whose gap is 3.67 eV with the supercell's settings. Unless it is said below, a deep level stays put while those edges move, so its depth changes by that edge's shift.", "The defect's levels aren't settled, since at a charge of +2 a run didn't finish or didn't settle.", "The study goes on without counting those runs of the defect, so none of the numbers below is settled. As the Fermi level rises through the gap, the defect's charge goes from +2 to +1, then 0, then −1, then −2, then −3, then −4. (+2/+1) lies 0.58 eV above the valence-band top and 4.04 eV below the conduction-band bottom. (+1/0) lies 0.87 eV above the valence-band top and 3.75 eV below the conduction-band bottom. (0/−1) lies 1.90 eV above the valence-band top and 2.73 eV below the conduction-band bottom. (−1/−2) lies 1.95 eV above the valence-band top and 2.67 eV below the conduction-band bottom. (−2/−3) lies 2.39 eV above the valence-band top and 2.24 eV below the conduction-band bottom. (−3/−4) lies 2.57 eV above the valence-band top and 2.06 eV below the conduction-band bottom.", "At a charge of −4, its 4 nearest O (at first 1.76 Å away) move about 0.25 Å outwards. At a charge of −3, with one unpaired electron and 92% of the atoms' spin on two O, its 4 nearest O (at first 1.76 Å away) move about 0.15 Å outwards. At a charge of −2, its 4 nearest O (at first 1.76 Å away) move by up to 0.2 Å outwards and 0.1 Å inwards, and two O have formed a bond of 1.52 Å. At a charge of −1, with one unpaired electron and 93% of the atoms' spin on two O, its 4 nearest O (at first 1.76 Å away) move about 0.05 Å inwards, and two O have formed a bond of 1.52 Å. At a charge of 0, its 4 nearest O (at first 1.76 Å away) move about 0.15 Å inwards, and 4 atoms have between them formed 2 O–O bonds of 1.52 Å.", "Formation energy, not settled: 2.86 eV with the Fermi level in mid-gap (2.18 eV at the valence-band top and −6.06 eV at the conduction-band bottom), under the conditions of growth that favour the defect most, with a chemical potential, counted from the element at 0 K, of −5.12 eV for Ge, in equilibrium with O₂ gas at 1000 K and 1 bar, solid SrO from the Materials Project and solid Sr₂GeO₄ from the Materials Project. Under the conditions that favour it least, it costs 5.12 eV more. Where the energy is below zero, the defect would form until it had moved the Fermi level. These energies put the crystal 6 meV per atom above its competing phases of other formulas, which is within the functional's error, so it is taken as level with them, which narrows the chemical potentials' range or fixes them.", "At a charge of −3 the defect can capture a hole from the valence-band top, which frees 2.39 eV. Its luminescence isn't settled, since its levels aren't, so these numbers are only for information. The atoms then move, by 7.1 amu^½ Å in mass-weighted distance, and give 1.71 eV to phonons, so the emission peaks at 0.67 eV. Of that relaxation, 0.37 eV is the correction for the cell's size, mostly for the ions' polarisation beyond it. The motion and its forces are only those within the cell. By the forces that set off that motion, the phonons' mean energy is 12 meV, and so the Huang–Rhys factor is 141. That makes the band 0.34 eV wide at half its height in the cold, and 0.71 eV at 300 K. The two states' parabolas cross 0.07 eV up, which is the classical barrier to capture without light. Any error in HSE06's gap passes into these energies.", "At a charge of +2 at least one starting structure didn't settle, or rearranged the whole cell, and is left out. At a charge of −2 or above, the vacancy's holes can bond the anions around it in many ways. So further starting structures brought those anions together, or moved one towards the empty site. The most promising new structures, if any, were also relaxed in r²SCAN, and count where it finds them clearly lower. A still lower one isn't ruled out."], "on_the_method": {"known_error": "This sort of defect wasn't checked systematically, but donors' levels deeper than 0.1 eV were 0.4 eV from measured ones on average, and anion vacancies' 0.6 eV; formation energies were 0.5 eV off for Schottky and Frenkel pairs, nearly all in halides, and a like calculation of neutral oxygen vacancies was 0.8 eV off."}}, "run_times": {"this_property": ["Our DFT code, r²SCAN single point (36 atoms, 16 k-points): 12 s on 4 vCPUs (Intel Xeon).", "Our DFT code, HSE06 single point with band energies (36 atoms, 18 k-points, bands at 1 k-point): 2.5 min on 16 vCPUs (Intel Xeon).", "Our DFT code, r²SCAN single point with band energies (36 atoms, 32 k-points, bands at 4 k-points): 21 s on 4 vCPUs (Intel Xeon).", "Our DFT code, r²SCAN DFPT Γ-point phonons, permittivity and Born charges with their ground state (36 atoms, 16 k-points, further k-points of its own for the field's response): 1.8 min on 16 vCPUs (AMD EPYC).", "pydefect, finite-size charge corrections, 40 runs: 1 to 4 s each on 4 vCPUs, summing to 86 s.", "Its runs, timed or not, include those on the perfect crystal, and any on an element, but not those behind its hull of competing phases."]}}